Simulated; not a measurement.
{"formula": "Na3Al(HPO4)(PO4)(OH)", "space_group": "C2/m", "property": "infrared spectrum", "method": {"name": "r²SCAN, from the harmonic vibrations at Γ and the Born charges", "program": "dft", "known_error": "In our tests of r²SCAN on 200 measured infrared and Raman lines of 41 crystals, half of the frequencies were within 1.6% and nine in ten within 7%, soft ones worst, but no intensity was compared with a measurement."}, "notes": ["By symmetry, the optical modes are 27Ag + 18Bg, seen in Raman spectra alone; and 22Au + 32Bu, seen in infrared spectra alone.", "Only a few kinds of bond are examined in naming a mode's motion, so it may also stretch others.", "The lines are at their harmonic, transverse frequencies. Stability away from Γ wasn't calculated. Intensities are areas, averaged over directions and for a mole of the formula as it's written. A relative one has the largest as 100, and is null where symmetry forbids the line. Brackets give the direction of the field that is absorbed. Only the main shares of the kinetic energy are given.", "Harmonic stretches of bonds to H lie several per cent above the real ones.", "The remaining notes are on the crystal's structure and ground state.", "The gap in r²SCAN is typically 20 to 30% too narrow, by our tests."], "structure": {"cell": {"a": 15.23, "b": 7.046, "c": 7.018, "beta": 96.65}, "sites": [["Na", "4e", 0.25, 0.25, 0], ["Na", "4h", 0, 0.2349, 0.5], ["Na", "4i", 0.3874, 0, 0.7866], ["Al", "4f", 0.25, 0.25, 0.5], ["H", "4i", 0.0612, 0, 0.8971], ["H", "4i", 0.1916, 0, 0.6789], ["P", "4i", 0.1201, 0, 0.207], ["P", "4i", 0.3782, 0, 0.2752], ["O", "4i", 0.0264, 0, 0.2604], ["O", "4i", 0.1197, 0, 0.9791], ["O", "4i", 0.2414, 0, 0.6059], ["O", "4i", 0.3338, 0, 0.0697], ["O", "4i", 0.4781, 0, 0.2876], ["O", "8j", 0.1511, 0.321, 0.6163], ["O", "8j", 0.1715, 0.1799, 0.2733]], "relaxed_in": "r²SCAN", "starting_structure": "a calculated one from the Materials Project"}, "values": {"infrared_active_lines": 54, "strongest_line_cm-1": 3002, "its_intensity_km_per_mol": 3046, "total_intensity_km_per_mol": 11733, "highest_polar_longitudinal_frequency_cm-1": 3777, "lines": [{"frequency_cm-1": 38, "symmetry": "Au (∥ b)", "relative_intensity": 0, "raman_active": false, "kinetic_energy": "Na 93%"}, {"frequency_cm-1": 69, "symmetry": "Bu (⊥ b)", "relative_intensity": 1, "raman_active": false, "kinetic_energy": "Na 79%, O 16%"}, {"frequency_cm-1": 104, "symmetry": "Bu (⊥ b)", "relative_intensity": 2, "raman_active": false, "kinetic_energy": "Na 46%, O 45%"}, {"frequency_cm-1": 111, "symmetry": "Au (∥ b)", "relative_intensity": 0, "raman_active": false, "kinetic_energy": "O 63%, Na 30%"}, {"frequency_cm-1": 114, "symmetry": "Bg", "relative_intensity": null, "raman_active": true, "kinetic_energy": "Na 63%, O 36%"}, {"frequency_cm-1": 118, "symmetry": "Ag", "relative_intensity": null, "raman_active": true, "kinetic_energy": "O 69%, P 25%"}, {"frequency_cm-1": 137, "symmetry": "Au (∥ b)", "relative_intensity": 0, "raman_active": false, "kinetic_energy": "O 52%, Na 35%"}, {"frequency_cm-1": 140, "symmetry": "Bg", "relative_intensity": null, "raman_active": true, "kinetic_energy": "O 55%, Na 27%, P 18%", "motion": "shifts HPO₄ groups"}, {"frequency_cm-1": 147, "symmetry": "Bu (⊥ b)", "relative_intensity": 0, "raman_active": false, "kinetic_energy": "O 56%, Na 20%, P 19%"}, {"frequency_cm-1": 156, "symmetry": "Bg", "relative_intensity": null, "raman_active": true, "kinetic_energy": "O 43%, Na 40%, P 17%"}, {"frequency_cm-1": 158, "symmetry": "Ag", "relative_intensity": null, "raman_active": true, "kinetic_energy": "Na 78%, O 17%"}, {"frequency_cm-1": 160, "symmetry": "Au (∥ b)", "relative_intensity": 1, "raman_active": false, "kinetic_energy": "Na 58%, O 27%"}, {"frequency_cm-1": 169, "symmetry": "Bu (⊥ b)", "relative_intensity": 2, "raman_active": false, "kinetic_energy": "Na 85%"}, {"frequency_cm-1": 172, "symmetry": "Bu (⊥ b)", "relative_intensity": 2, "raman_active": false, "kinetic_energy": "Na 61%, O 26%"}, {"frequency_cm-1": 176, "symmetry": "Au (∥ b)", "relative_intensity": 0, "raman_active": false, "kinetic_energy": "O 54%, Na 39%"}, {"frequency_cm-1": 177, "symmetry": "Bg", "relative_intensity": null, "raman_active": true, "kinetic_energy": "O 52%, Na 46%"}, {"frequency_cm-1": 178, "symmetry": "Ag", "relative_intensity": null, "raman_active": true, "kinetic_energy": "O 79%"}, {"frequency_cm-1": 185, "symmetry": "Au (∥ b)", "relative_intensity": 0, "raman_active": false, "kinetic_energy": "Na 66%, O 27%"}, {"frequency_cm-1": 186, "symmetry": "Bg", "relative_intensity": null, "raman_active": true, "kinetic_energy": "Na 50%, O 47%"}, {"frequency_cm-1": 196, "symmetry": "Au (∥ b)", "relative_intensity": 0, "raman_active": false, "kinetic_energy": "O 55%, Na 33%"}, {"frequency_cm-1": 205, "symmetry": "Bu (⊥ b)", "relative_intensity": 1, "raman_active": false, "kinetic_energy": "Na 69%, O 24%"}, {"frequency_cm-1": 206, "symmetry": "Bg", "relative_intensity": null, "raman_active": true, "kinetic_energy": "Na 51%, O 45%"}, {"frequency_cm-1": 207, "symmetry": "Ag", "relative_intensity": null, "raman_active": true, "kinetic_energy": "O 54%, Na 32%"}, {"frequency_cm-1": 208, "symmetry": "Bu (⊥ b)", "relative_intensity": 3, "raman_active": false, "kinetic_energy": "Na 71%, O 22%"}, {"frequency_cm-1": 231, "symmetry": "Ag", "relative_intensity": null, "raman_active": true, "kinetic_energy": "O 62%, P 28%", "motion": "shifts HPO₄ groups"}, {"frequency_cm-1": 231, "symmetry": "Au (∥ b)", "relative_intensity": 0, "raman_active": false, "kinetic_energy": "O 62%, Na 31%"}, {"frequency_cm-1": 236, "symmetry": "Ag", "relative_intensity": null, "raman_active": true, "kinetic_energy": "O 55%, Na 27%, P 17%"}, {"frequency_cm-1": 239, "symmetry": "Bg", "relative_intensity": null, "raman_active": true, "kinetic_energy": "O 75%"}, {"frequency_cm-1": 240, "symmetry": "Bu (⊥ b)", "relative_intensity": 2, "raman_active": false, "kinetic_energy": "O 65%, Na 25%"}, {"frequency_cm-1": 250, "symmetry": "Au (∥ b)", "relative_intensity": 2, "raman_active": false, "kinetic_energy": "O 57%, Na 27%"}, {"frequency_cm-1": 250, "symmetry": "Ag", "relative_intensity": null, "raman_active": true, "kinetic_energy": "Na 67%, O 30%"}, {"frequency_cm-1": 256, "symmetry": "Bu (⊥ b)", "relative_intensity": 4, "raman_active": false, "kinetic_energy": "O 55%, Na 29%"}, {"frequency_cm-1": 263, "symmetry": "Bg", "relative_intensity": null, "raman_active": true, "kinetic_energy": "O 93%", "motion": "turns PO₄ groups"}, {"frequency_cm-1": 268, "symmetry": "Ag", "relative_intensity": null, "raman_active": true, "kinetic_energy": "O 43%, Na 38%, P 19%"}, {"frequency_cm-1": 276, "symmetry": "Bu (⊥ b)", "relative_intensity": 0, "raman_active": false, "kinetic_energy": "O 50%, Na 33%"}, {"frequency_cm-1": 292, "symmetry": "Bg", "relative_intensity": null, "raman_active": true, "kinetic_energy": "O 89%"}, {"frequency_cm-1": 308, "symmetry": "Au (∥ b)", "relative_intensity": 3, "raman_active": false, "kinetic_energy": "Al 52%, O 26%, Na 20%"}, {"frequency_cm-1": 310, "symmetry": "Bu (⊥ b)", "relative_intensity": 2, "raman_active": false, "kinetic_energy": "O 70%"}, {"frequency_cm-1": 313, "symmetry": "Ag", "relative_intensity": null, "raman_active": true, "kinetic_energy": "O 89%", "motion": "shifts OH groups"}, {"frequency_cm-1": 321, "symmetry": "Ag", "relative_intensity": null, "raman_active": true, "kinetic_energy": "O 56%, Na 29%"}, {"frequency_cm-1": 323, "symmetry": "Bu (⊥ b)", "relative_intensity": 2, "raman_active": false, "kinetic_energy": "Na 76%, O 22%"}, {"frequency_cm-1": 340, "symmetry": "Au (∥ b)", "relative_intensity": 3, "raman_active": false, "kinetic_energy": "O 50%, Al 43%"}, {"frequency_cm-1": 354, "symmetry": "Bu (⊥ b)", "relative_intensity": 0, "raman_active": false, "kinetic_energy": "O 48%, Na 29%"}, {"frequency_cm-1": 363, "symmetry": "Au (∥ b)", "relative_intensity": 3, "raman_active": false, "kinetic_energy": "Al 32%, O 31%, Na 31%"}, {"frequency_cm-1": 366, "symmetry": "Ag", "relative_intensity": null, "raman_active": true, "kinetic_energy": "O 92%", "motion": "shifts OH groups"}, {"frequency_cm-1": 385, "symmetry": "Au (∥ b)", "relative_intensity": 6, "raman_active": false, "kinetic_energy": "Al 53%, O 44%"}, {"frequency_cm-1": 408, "symmetry": "Bg", "relative_intensity": null, "raman_active": true, "kinetic_energy": "O 99%", "motion": "bends HPO₄ groups"}, {"frequency_cm-1": 411, "symmetry": "Bu (⊥ b)", "relative_intensity": 9, "raman_active": false, "kinetic_energy": "Al 45%, O 44%"}, {"frequency_cm-1": 416, "symmetry": "Au (∥ b)", "relative_intensity": 0, "raman_active": false, "kinetic_energy": "O 90%", "motion": "bends HPO₄ groups"}, {"frequency_cm-1": 444, "symmetry": "Bu (⊥ b)", "relative_intensity": 5, "raman_active": false, "kinetic_energy": "O 62%, Al 32%"}, {"frequency_cm-1": 444, "symmetry": "Ag", "relative_intensity": null, "raman_active": true, "kinetic_energy": "O 93%", "motion": "bends HPO₄ groups"}, {"frequency_cm-1": 464, "symmetry": "Bg", "relative_intensity": null, "raman_active": true, "kinetic_energy": "O 99%", "motion": "bends PO₄ groups"}, {"frequency_cm-1": 476, "symmetry": "Bu (⊥ b)", "relative_intensity": 2, "raman_active": false, "kinetic_energy": "O 84%"}, {"frequency_cm-1": 481, "symmetry": "Ag", "relative_intensity": null, "raman_active": true, "kinetic_energy": "O 91%", "motion": "bends PO₄ groups"}, {"frequency_cm-1": 484, "symmetry": "Au (∥ b)", "relative_intensity": 1, "raman_active": false, "kinetic_energy": "O 82%", "motion": "bends PO₄ groups"}, {"frequency_cm-1": 488, "symmetry": "Bu (⊥ b)", "relative_intensity": 5, "raman_active": false, "kinetic_energy": "Al 45%, O 43%", "motion": "stretches Al–O"}, {"frequency_cm-1": 500, "symmetry": "Bg", "relative_intensity": null, "raman_active": true, "kinetic_energy": "O 92%", "motion": "shifts OH groups"}, {"frequency_cm-1": 528, "symmetry": "Ag", "relative_intensity": null, "raman_active": true, "kinetic_energy": "O 75%, P 23%", "motion": "bends HPO₄ groups"}, {"frequency_cm-1": 548, "symmetry": "Bu (⊥ b)", "relative_intensity": 4, "raman_active": false, "kinetic_energy": "O 69%, Al 19%"}, {"frequency_cm-1": 555, "symmetry": "Ag", "relative_intensity": null, "raman_active": true, "kinetic_energy": "O 76%, P 17%", "motion": "bends HPO₄ groups"}, {"frequency_cm-1": 556, "symmetry": "Au (∥ b)", "relative_intensity": 8, "raman_active": false, "kinetic_energy": "O 72%, Al 22%", "motion": "shifts OH groups"}, {"frequency_cm-1": 558, "symmetry": "Bu (⊥ b)", "relative_intensity": 1, "raman_active": false, "kinetic_energy": "O 66%, P 23%", "motion": "bends HPO₄ groups"}, {"frequency_cm-1": 570, "symmetry": "Ag", "relative_intensity": null, "raman_active": true, "kinetic_energy": "O 78%, P 20%", "motion": "bends PO₄ groups"}, {"frequency_cm-1": 574, "symmetry": "Bu (⊥ b)", "relative_intensity": 18, "raman_active": false, "kinetic_energy": "O 49%, Al 26%"}, {"frequency_cm-1": 576, "symmetry": "Bg", "relative_intensity": null, "raman_active": true, "kinetic_energy": "O 71%, P 27%", "motion": "bends HPO₄ groups"}, {"frequency_cm-1": 587, "symmetry": "Bu (⊥ b)", "relative_intensity": 4, "raman_active": false, "kinetic_energy": "O 57%, P 22%, Al 15%", "motion": "bends PO₄ groups"}, {"frequency_cm-1": 599, "symmetry": "Ag", "relative_intensity": null, "raman_active": true, "kinetic_energy": "O 79%", "motion": "bends PO₄ groups"}, {"frequency_cm-1": 606, "symmetry": "Au (∥ b)", "relative_intensity": 2, "raman_active": false, "kinetic_energy": "O 66%, P 23%", "motion": "bends HPO₄ groups"}, {"frequency_cm-1": 606, "symmetry": "Bu (⊥ b)", "relative_intensity": 3, "raman_active": false, "kinetic_energy": "O 68%, Al 16%"}, {"frequency_cm-1": 629, "symmetry": "Bg", "relative_intensity": null, "raman_active": true, "kinetic_energy": "O 66%, P 33%", "motion": "bends PO₄ groups"}, {"frequency_cm-1": 657, "symmetry": "Ag", "relative_intensity": null, "raman_active": true, "kinetic_energy": "H 78%, O 21%", "motion": "turns OH groups"}, {"frequency_cm-1": 668, "symmetry": "Au (∥ b)", "relative_intensity": 4, "raman_active": false, "kinetic_energy": "O 54%, P 27%, Al 16%", "motion": "bends PO₄ groups"}, {"frequency_cm-1": 680, "symmetry": "Bu (⊥ b)", "relative_intensity": 9, "raman_active": false, "kinetic_energy": "H 67%, O 17%", "motion": "turns OH groups"}, {"frequency_cm-1": 772, "symmetry": "Bg", "relative_intensity": null, "raman_active": true, "kinetic_energy": "H 95%", "motion": "bends HPO₄ groups"}, {"frequency_cm-1": 809, "symmetry": "Au (∥ b)", "relative_intensity": 2, "raman_active": false, "kinetic_energy": "H 95%", "motion": "bends HPO₄ groups"}, {"frequency_cm-1": 887, "symmetry": "Bu (⊥ b)", "relative_intensity": 4, "raman_active": false, "kinetic_energy": "O 74%, P 22%", "motion": "stretches P–O"}, {"frequency_cm-1": 894, "symmetry": "Ag", "relative_intensity": null, "raman_active": true, "kinetic_energy": "O 72%, P 26%", "motion": "stretches P–O"}, {"frequency_cm-1": 915, "symmetry": "Au (∥ b)", "relative_intensity": 40, "raman_active": false, "kinetic_energy": "H 41%, O 40%, P 17%"}, {"frequency_cm-1": 926, "symmetry": "Bg", "relative_intensity": null, "raman_active": true, "kinetic_energy": "H 50%, O 34%, P 16%"}, {"frequency_cm-1": 968, "symmetry": "Ag", "relative_intensity": null, "raman_active": true, "kinetic_energy": "O 92%", "motion": "stretches P–O"}, {"frequency_cm-1": 978, "symmetry": "Bu (⊥ b)", "relative_intensity": 10, "raman_active": false, "kinetic_energy": "O 92%", "motion": "stretches P–O"}, {"frequency_cm-1": 998, "symmetry": "Ag", "relative_intensity": null, "raman_active": true, "kinetic_energy": "O 88%", "motion": "stretches P–O symmetrically"}, {"frequency_cm-1": 1001, "symmetry": "Bg", "relative_intensity": null, "raman_active": true, "kinetic_energy": "O 41%, H 34%, P 24%", "motion": "stretches P–O antisymmetrically"}, {"frequency_cm-1": 1013, "symmetry": "Bu (⊥ b)", "relative_intensity": 14, "raman_active": false, "kinetic_energy": "O 77%, P 22%", "motion": "stretches P–O"}, {"frequency_cm-1": 1055, "symmetry": "Au (∥ b)", "relative_intensity": 1, "raman_active": false, "kinetic_energy": "H 46%, O 34%, P 18%"}, {"frequency_cm-1": 1076, "symmetry": "Au (∥ b)", "relative_intensity": 18, "raman_active": false, "kinetic_energy": "O 59%, P 40%", "motion": "stretches P–O antisymmetrically"}, {"frequency_cm-1": 1078, "symmetry": "Bu (⊥ b)", "relative_intensity": 20, "raman_active": false, "kinetic_energy": "O 64%, P 35%", "motion": "stretches P–O antisymmetrically"}, {"frequency_cm-1": 1083, "symmetry": "Ag", "relative_intensity": null, "raman_active": true, "kinetic_energy": "O 62%, P 38%", "motion": "stretches P–O antisymmetrically"}, {"frequency_cm-1": 1105, "symmetry": "Bu (⊥ b)", "relative_intensity": 25, "raman_active": false, "kinetic_energy": "O 51%, P 39%", "motion": "stretches P–O antisymmetrically"}, {"frequency_cm-1": 1113, "symmetry": "Bg", "relative_intensity": null, "raman_active": true, "kinetic_energy": "O 59%, P 35%", "motion": "stretches P–O antisymmetrically"}, {"frequency_cm-1": 1125, "symmetry": "Ag", "relative_intensity": null, "raman_active": true, "kinetic_energy": "O 58%, P 41%", "motion": "stretches P–O antisymmetrically"}, {"frequency_cm-1": 1147, "symmetry": "Bu (⊥ b)", "relative_intensity": 19, "raman_active": false, "kinetic_energy": "O 57%, P 42%", "motion": "stretches P–O antisymmetrically"}, {"frequency_cm-1": 1169, "symmetry": "Ag", "relative_intensity": null, "raman_active": true, "kinetic_energy": "O 55%, P 45%", "motion": "stretches P–O antisymmetrically"}, {"frequency_cm-1": 1243, "symmetry": "Bu (⊥ b)", "relative_intensity": 9, "raman_active": false, "kinetic_energy": "H 85%", "motion": "bends HPO₄ groups"}, {"frequency_cm-1": 1291, "symmetry": "Ag", "relative_intensity": null, "raman_active": true, "kinetic_energy": "H 92%", "motion": "bends HPO₄ groups"}, {"frequency_cm-1": 2942, "symmetry": "Ag", "relative_intensity": null, "raman_active": true, "kinetic_energy": "H 93%", "motion": "stretches O–H"}, {"frequency_cm-1": 3002, "symmetry": "Bu (⊥ b)", "relative_intensity": 100, "raman_active": false, "kinetic_energy": "H 93%", "motion": "stretches O–H"}, {"frequency_cm-1": 3774, "symmetry": "Bu (⊥ b)", "relative_intensity": 5, "raman_active": false, "kinetic_energy": "H 94%", "motion": "stretches O–H"}, {"frequency_cm-1": 3775, "symmetry": "Ag", "relative_intensity": null, "raman_active": true, "kinetic_energy": "H 94%", "motion": "stretches O–H"}]}, "ground_state": {"method": "r²SCAN", "program": "dft", "energy_above_hull_meV_per_atom": 0, "magnetic_order": "none"}, "notes_on_the_results": {"notes": ["The Born charges, as means over directions and each element's atoms, are 1.07 for Na, 3.07 for Al, 0.62 for H, 3.20 for P and −1.55 for O. A line's dipole needn't follow from the mean Born charges, since their principal values run from 0.31 to 1.77 for H and from −2.56 to −0.83 for O."]}, "run_times": {"this_property": ["r²SCAN DFPT Γ-point phonons, permittivity and Born charges with their ground state (34 atoms, 36 k-points, further k-points of its own for the field's response): 1.8 min on 16 vCPUs (Intel Xeon)."]}}